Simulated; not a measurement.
{"formula": "TlHPO3", "space_group": "P2_1/c", "property": "electric field gradients and quadrupole couplings", "method": {"name": "r²SCAN", "program": "dft", "known_error": "In our tests on 74 crystals, 83 quadrupole couplings of various elements lay typically 10% from the measured ones, and within 25% four times in five, though small ones can be far off."}, "notes": ["The gradients are for atoms at rest. Vzz is the tensor's principal value of largest size. A coupling is the size of eQVzz/h, for the isotope's tabulated quadrupole moment Q (Stone, IAEA, INDC(NDS)-0833, 2021). A site's number counts its element's sites in the structure's order.", "Spin–orbit coupling is left out, which can move the gradients at and beside Tl. In our tests it moved some heavy elements' by next to nothing, and Bi's in Bi₂Se₃ by over half.", "We haven't compared a gradient at Tl with measurement, so the known error doesn't cover it.", "Our tests had no ²H. Where water or a CH₃, NH₃ or NH₄ group turns, a measured coupling is an average, and can be far smaller.", "The remaining notes are on the crystal's structure and ground state.", "The gap in r²SCAN is typically 20 to 30% too narrow, by our tests.", "With spin–orbit coupling a gap in r²SCAN is usually too narrow, so it needn't be nearer the real one than the gap without."], "caution": "Some of these results are doubtful; see the notes after them.", "values": {"sites": {"Tl": {"Vzz_1e21_V_per_m2": -7.0, "asymmetry": 0.92}, "H": {"Vzz_1e21_V_per_m2": 2.19, "asymmetry": 0.14, "isotope": "2H", "quadrupole_coupling_size_MHz": 0.151, "highest_NQR_line_MHz": 0.118}, "P": {"Vzz_1e21_V_per_m2": 3.75, "asymmetry": 0.27}, "O1": {"Vzz_1e21_V_per_m2": 6.58, "asymmetry": 0.21, "Vzz_axis": "towards a neighbouring P", "isotope": "17O", "quadrupole_coupling_size_MHz": 4.07, "highest_NQR_line_MHz": 1.21}, "O2": {"Vzz_1e21_V_per_m2": 10.1, "asymmetry": 0.71, "Vzz_axis": "at 37° to the line to its nearest atom, an H", "isotope": "17O", "quadrupole_coupling_size_MHz": 6.24, "highest_NQR_line_MHz": 1.73}, "O3": {"Vzz_1e21_V_per_m2": 7.07, "asymmetry": 0.27, "Vzz_axis": "towards a neighbouring P", "isotope": "17O", "quadrupole_coupling_size_MHz": 4.38, "highest_NQR_line_MHz": 1.29}}}, "structure": {"cell": {"a": 5.602, "b": 8.443, "c": 7.788, "beta": 95.3}, "sites": [["Tl", "4e", 0.0299, 0.2428, 0.0932], ["H", "4e", 0.4506, 0.6466, 0.693], ["P", "4e", 0.4789, 0.5508, 0.127], ["O", "4e", 0.2184, 0.5407, 0.1604], ["O", "4e", 0.3578, 0.5553, 0.741], ["O", "4e", 0.4075, 0.2146, 0.3706]], "relaxed_in": "r²SCAN", "starting_structure": "a calculated one from the Materials Project"}, "ground_state": {"method": "r²SCAN", "program": "dft", "energy_above_hull_meV_per_atom": 39, "magnetic_order": "none"}, "notes_on_the_results": {"notes": ["By Löwdin's projections, O1's p orbital along the axis of Vzz holds 1.55 electrons, and the two across it 1.74 each on average; O2's p orbital along the axis of Vzz holds 1.48 electrons, and the two across it 1.78 each on average; O3's p orbital along the axis of Vzz holds 1.55 electrons, and the two across it 1.75 each on average. These counts move charge from anions to cations, so they compare only between sites with like neighbours, and to about 0.03 electron. In our tests such counts followed large changes of a gradient, but not always those of about 10%.", "Where the asymmetry is near 1, Vzz's sign and axis say little."]}, "run_times": {"this_property": ["r²SCAN single point with electric field gradients (24 atoms, 112 k-points): 9 s on 16 vCPUs (AMD EPYC).", "r²SCAN single point (24 atoms, 112 k-points): 16 s on 16 vCPUs (AMD EPYC).", "Together these used 6.7 vCPU-minutes."]}}